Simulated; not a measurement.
{"formula": "La3In", "space_group": "Pm-3m", "property": "plasma frequency and Fermi velocity", "method": {"name": "r²SCAN", "program": "The DFT code and BoltzTraP2 26.3.1", "known_error": "In our tests on 28 metals, its plasma frequencies missed the measured ones by 13% in the median and were mostly too high, most of all in the magnets Fe and FeSn, at 1.7 and 2.6 times the measured."}, "notes": ["BoltzTraP2 interpolated the bands from 168 irreducible k-points. The sums over the Fermi surface are at 300 K, without spin–orbit coupling. The plasma frequency is Drude's, unscreened. All electrons are taken to have one mean free path λ, which isn't calculated. Correlations that make electrons heavier are left out.", "These are the figures of the magnetic order that is given, and can change much with that order.", "The remaining notes are on the crystal's structure and ground state.", "A real form can lie above another if it is made at high pressure or temperature. DFT can also misrank two forms, as r²SCAN puts rutile above anatase, and hcp Co above bcc."], "caution": "The crystal's structure or ground state is in some doubt; see the notes after the results.", "values": {"plasma_frequency_eV": 3.48, "rms_fermi_velocity_1e5_m_per_s": 3.64, "resistivity_times_mean_free_path_1e-16_ohm_m2": 15.9, "spin_polarisation_of_current_percent": 7}, "structure": {"cell": {"a": 5.081}, "sites": [["La", "3c", 0, 0.5, 0.5], ["In", "1a", 0, 0, 0]], "relaxed_in": "r²SCAN", "starting_structure": "a measured one from the Crystallography Open Database"}, "ground_state": {"method": "r²SCAN", "program": "dft", "energy_above_hull_meV_per_atom": 6, "magnetic_order": "ferromagnetic", "kind_of_order_is_decided_in_this_method": false}, "notes_on_the_results": {"notes": ["The mean plasma frequency is 2.55 eV for the majority spin and 2.37 eV for the minority spin, which add in squares. In these sums the two spins have 0.68 and 0.46 states per eV and atom, with root-mean-square velocities of 3.47 and 3.89 × 10⁵ m/s. With one relaxation time, the current's spin polarisation is 7%, in favour of the majority spin.", "The remaining notes are on the crystal's structure and ground state.", "The crystal lies 6 meV per atom above another structure of this formula, one built by analogy with a form of Pr₃In, in space group P6_3/mmc.", "The magnetic order is undecided, since the lowest states are too close to rank with confidence. DFT often gives a metal weak moments that the real one lacks, so this one's may not be real."]}, "run_times": {"this_property": ["r²SCAN single point with band energies, 2 runs (4 atoms, 2,048 k-points, spin-polarised): 29 s (bands at 35 k-points) and 29 s (bands at 70 k-points) on 4 vCPUs (AMD EPYC).", "r²SCAN single point with band energies, 3 runs (4 atoms, 2,048 k-points, spin-polarised): from 17 s (bands at 320 k-points) to 19 s (bands at 168 k-points) on 16 vCPUs (AMD EPYC), summing to 55 s.", "BoltzTraP2, band interpolation and Boltzmann transport, 3 runs (4 atoms, 10 bands): from 4 s (35 irreducible k-points) to 5 s (168 irreducible k-points) on 4 vCPUs (Intel Xeon), summing to 14 s.", "Together these used 19 vCPU-minutes."]}}